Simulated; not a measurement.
{"formula": "Y4Cu3Ga", "space_group": "R-3m", "property": "electric field gradients and quadrupole couplings", "method": {"name": "r²SCAN", "program": "dft", "known_error": "In our tests on 74 crystals, 83 quadrupole couplings of various elements lay typically 10% from the measured ones, and within 25% four times in five, though small ones can be far off."}, "notes": ["The gradients are for atoms at rest. Vzz is the tensor's principal value of largest size. A coupling is the size of eQVzz/h, for the isotope's tabulated quadrupole moment Q (Stone, IAEA, INDC(NDS)-0833, 2021). A site's number counts its element's sites in the structure's order."], "caution": "Some of these results are doubtful; see the notes after them.", "values": {"sites": {"Y1": {"Vzz_1e21_V_per_m2": 0.43, "asymmetry": 0.0}, "Y2": {"Vzz_1e21_V_per_m2": -1.19, "asymmetry": 0.0}, "Cu1": {"Vzz_1e21_V_per_m2": 0.26, "asymmetry": 0.0, "Vzz_axis": "along c (towards a neighbouring Y)", "isotope": "63Cu", "quadrupole_coupling_size_MHz": 1.36, "highest_NQR_line_MHz": 0.68}, "Cu2": {"Vzz_1e21_V_per_m2": -0.18, "asymmetry": 0.0, "Vzz_axis": "along c (towards a neighbouring Y)", "isotope": "63Cu", "quadrupole_coupling_size_MHz": 0.952, "highest_NQR_line_MHz": 0.476}, "Ga": {"Vzz_1e21_V_per_m2": -1.23, "asymmetry": 0.0, "isotope": "69Ga", "quadrupole_coupling_size_MHz": 5.08, "highest_NQR_line_MHz": 2.54}}}, "structure": {"cell": {"a": 4.934, "c": 24.27}, "sites": [["Y", "6c", 0, 0, 0.1225], ["Y", "6c", 0, 0, 0.3728], ["Cu", "3a", 0, 0, 0], ["Cu", "6c", 0, 0, 0.2488], ["Ga", "3b", 0, 0, 0.5]], "relaxed_in": "r²SCAN", "starting_structure": "a calculated one from the Alexandria database"}, "ground_state": {"method": "r²SCAN", "program": "dft", "energy_above_hull_meV_per_atom": 39, "magnetic_order": "none"}, "notes_on_the_results": {"notes": ["By Löwdin's projections, Cu1's d orbitals hold 9.70 electrons, and dxy + dx²−y² − (dxz + dyz)/2 − dz² is 0.00, with z along the axis of Vzz; Cu2's d orbitals hold 9.71 electrons, and dxy + dx²−y² − (dxz + dyz)/2 − dz² is 0.00, with z along the axis of Vzz. These counts move charge from anions to cations, so they compare only between sites with like neighbours, and to about 0.03 electron. A positive imbalance makes Vzz more positive, but uneven p orbitals, which aren't counted, often outweigh it.", "At Y1, Y2 and Ga, a coarser mesh of k-points may change the gradient by up to a quarter, or by 0.04 × 10²¹ V/m² where it is small."]}, "run_times": {"this_property": ["r²SCAN single point with electric field gradients, 2 runs (8 atoms): 10 s (1,323 k-points) and 19 s (2,704 k-points) on 16 vCPUs (AMD EPYC).", "r²SCAN single point (8 atoms, 500 k-points): 21 s on 4 vCPUs (AMD EPYC).", "Together these used 9.1 vCPU-minutes."]}}